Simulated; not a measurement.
{"formula": "Cu3TeS3F", "space_group": "R3m", "property": "Raman spectrum", "method": {"name": "harmonic modes at Γ, from force constants, Born charges and Raman tensors by perturbation theory in r²SCAN, with Placzek's formula for a powder's areas at 532 nm and 300 K, off resonance", "program": "The DFT code, with our own scripts for the modes, their symmetries and their areas", "known_error": "In our tests on 40 insulators, half of 110 measured Raman lines were met within 1.4%, and nine in ten within 7%; the line of largest area was the one that is measured strongest in 8 of 10 crystals (whose spectra we took from memory), and no efficiency was set against a measured one."}, "notes": ["Strongest means of largest area. Widths aren't calculated, and a narrow line may stand taller.", "Only a few kinds of bond are examined in naming a mode's motion, so it may also stretch others.", "Polar modes are given at their transverse frequencies, with only the Raman area that is scattered within about 15 cm⁻¹ of those. Their longitudinal and oblique waves scatter at other frequencies, and are left out of the lines, the total and the shares.", "Copper's filled 3d levels lie too high in r²SCAN, which often makes the gap far too narrow, so the electrons' response may be several times too large.", "Stability away from Γ wasn't calculated.", "The values leave out spin–orbit coupling.", "The remaining notes are on the crystal's structure and ground state.", "r²SCAN puts Cu's and Ag's filled d levels too high, so such a compound's gap is typically 0.6 to 1.1 eV too narrow, and can close."], "caution": "Some of these results are doubtful; see the notes after them.", "values": {"lines_allowed_by_symmetry": 12, "strongest_line_cm-1": 359, "strongest_line_percent_of_area": 53, "strongest_line_efficiency_1e-9_per_cm_per_sr": 67000, "total_efficiency_1e-9_per_cm_per_sr": 130000, "lines": [{"frequency_cm-1": 51, "symmetry": "E", "area_percent_of_strongest": 5, "kinetic_energy_and_motion": "Cu 92%"}, {"frequency_cm-1": 62, "symmetry": "E", "area_percent_of_strongest": 8, "kinetic_energy_and_motion": "Te 45%, Cu 38%, S 16%"}, {"frequency_cm-1": 97, "symmetry": "A1", "area_percent_of_strongest": 5, "kinetic_energy_and_motion": "Cu 51%, Te 31%"}, {"frequency_cm-1": 128, "symmetry": "A1", "area_percent_of_strongest": 10, "kinetic_energy_and_motion": "Cu 82%"}, {"frequency_cm-1": 148, "symmetry": "E", "area_percent_of_strongest": 6, "kinetic_energy_and_motion": "Cu 89%"}, {"frequency_cm-1": 160, "symmetry": "A1", "area_percent_of_strongest": 2, "kinetic_energy_and_motion": "F 84%"}, {"frequency_cm-1": 205, "symmetry": "E", "area_percent_of_strongest": "<1", "kinetic_energy_and_motion": "F 74%; stretches Cu–F"}, {"frequency_cm-1": 260, "symmetry": "E", "area_percent_of_strongest": 13, "kinetic_energy_and_motion": "S 68%, Cu 17%; stretches Cu–S"}, {"frequency_cm-1": 279, "symmetry": "A1", "area_percent_of_strongest": 16, "kinetic_energy_and_motion": "S 74%, Cu 23%; stretches Cu–S"}, {"frequency_cm-1": 299, "symmetry": "E", "area_percent_of_strongest": 20, "kinetic_energy_and_motion": "S 91%; stretches Cu–S"}, {"frequency_cm-1": 322, "symmetry": "E", "area_percent_of_strongest": 3, "kinetic_energy_and_motion": "S 88%; stretches Cu–S"}, {"frequency_cm-1": 359, "symmetry": "A1", "area_percent_of_strongest": 100, "kinetic_energy_and_motion": "S 89%"}], "optical_modes_by_where_symmetry_allows_them": {"Raman and infrared": "5A1 + 7E", "neither Raman nor infrared": "2A2"}, "mean_electronic_permittivity": 9.61}, "structure": {"cell": {"a": 7.176, "c": 9.945}, "sites": [["Cu", "9b", 0.1592, 0.8408, 0], ["Te", "3a", 0, 0, 0.6603], ["S", "9b", 0.1719, 0.8281, 0.7723], ["F", "3a", 0, 0, 0.3532]], "relaxed_in": "r²SCAN", "starting_structure": "a calculated one from the Open Quantum Materials Database"}, "ground_state": {"method": "r²SCAN", "program": "dft", "energy_above_hull_meV_per_atom": 91, "magnetic_order": "none"}, "notes_on_the_results": {"notes": ["In the vibration at 359 cm⁻¹, with the largest move of an atom taken as 0.1 Å, the first-order changes of length include +0.02 to +0.04 Å for Cu–S (2.25 to 2.27 Å long) and −0.11 Å for Te–S (2.41 Å long).", "With a least direct gap of only 0.96 eV in r²SCAN, the Raman strengths are rough, and in our test a gap of 1.2 eV gave ZnO the wrong strongest line. They grow fast as a gap narrows, so any error in the gap shows in them, and a laser of 2.33 eV that is near the real gap, or above it, gives other strengths, by resonance."]}, "run_times": {"this_property": ["r²SCAN DFPT Γ-point phonons, permittivity and Born charges with their ground state (8 atoms, 175 k-points, 432-point k-mesh for the density and further k-points of its own for the field's response): 5.2 min on 16 vCPUs (Intel Xeon).", "r²SCAN DFPT Raman tensors and χ⁽²⁾ with their ground state (8 atoms, 5×5×5 k-mesh, 8×8×8 k-mesh for the density and further k-points of its own for the field's response): 8.6 min on 16 vCPUs (Intel Xeon).", "Together these used 3.7 vCPU-hours."]}}